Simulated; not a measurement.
{"formula": "Sr3FeTc2O9", "space_group": "P-3m1", "property": "altermagnetism and spin splitting", "method": {"name": "r²SCAN+U (U = 2.5 eV on Fe)", "program": "dft", "known_error": "Its classing of a given order agreed with a second analysis for all 137 antiferromagnets in our tests, so it is as sure as the calculated order and structure."}, "notes": ["In the calculated order, spins are opposed in all of the Fe–Tc pairs at 3.93 Å and in all of the Tc–Tc pairs at 3.95 Å. The real crystal's pattern can be another.", "The remaining notes are on the crystal's structure and ground state.", "r²SCAN+U can choose the wrong magnetic order, or give one to a crystal that really has none."], "caution": "The crystal's structure or ground state is in some doubt; see the notes after the results.", "structure": {"cell": {"a": 5.572, "c": 6.827}, "sites": [["Sr", "1a", 0, 0, 0], ["Sr", "2d", "1/3", "2/3", 0.3398], ["Fe", "1b", 0, 0, 0.5], ["Tc", "2d", "1/3", "2/3", 0.8315], ["O", "3e", 0.5, 0, 0], ["O", "6i", 0.1685, 0.8315, 0.6691]], "relaxed_in": "r²SCAN+U (U = 2.5 eV on Fe)", "starting_structure": "a calculated one from the Alexandria database"}, "values": {"is_altermagnet": false, "largest_spin_moment_within_a_sphere_μB": 3.93}, "ground_state": {"method": "r²SCAN+U", "program": "dft", "energy_above_hull_meV_per_atom": 0, "magnetic_order": "antiferromagnetic"}, "notes_on_the_results": {"notes": ["It isn't an altermagnet, since a translation takes one spin's atoms to the other's, which makes the two spins' bands the same at every k-point. None of the orders that were searched is one.", "The remaining notes are on the crystal's structure and ground state.", "The ground state's Fermi level lies about 0.2 eV below a gap of about 1.2 eV, with 2 holes between them for every 30 atoms.", "The crystal comes out as a metal with its U, which suits insulators: a U favours moments, and an order of charges or orbitals that would open a gap can be missed."]}}